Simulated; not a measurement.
{"formula": "ScRh2IrB", "space_group": "P4/mmm", "property": "plasma frequency and Fermi velocity", "method": {"name": "r²SCAN", "program": "The DFT code and BoltzTraP2 26.3.1", "known_error": "In our tests on 28 metals, its plasma frequencies missed the measured ones by 13% in the median and were mostly too high, most of all in the magnets Fe and FeSn, at 1.7 and 2.6 times the measured."}, "notes": ["BoltzTraP2 interpolated the bands from 270 irreducible k-points. The sums over the Fermi surface are at 300 K, without spin–orbit coupling. The plasma frequency is Drude's, unscreened. All electrons are taken to have one mean free path λ, which isn't calculated. Correlations that make electrons heavier are left out."], "values": {"plasma_frequency_eV": 3.71, "rms_fermi_velocity_1e5_m_per_s": 3.49, "resistivity_times_mean_free_path_1e-16_ohm_m2": 13.0, "lowest_plasma_frequency_eV": 3.62, "highest_plasma_frequency_eV": 3.89, "resistivity_times_mean_free_path_along_best_axis_1e-16_ohm_m2": 12.1, "resistivity_times_mean_free_path_along_worst_axis_1e-16_ohm_m2": 13.5}, "structure": {"cell": {"a": 4.101, "c": 4.098}, "sites": [["Sc", "1a", 0, 0, 0], ["Rh", "2e", 0, 0.5, 0.5], ["Ir", "1c", 0.5, 0.5, 0], ["B", "1d", 0.5, 0.5, 0.5]], "relaxed_in": "r²SCAN", "starting_structure": "a calculated one from the Alexandria database"}, "ground_state": {"method": "r²SCAN", "program": "dft", "energy_above_hull_meV_per_atom": 18, "magnetic_order": "none"}, "notes_on_the_results": {"notes": ["The plasma frequency is 3.62 eV in the ab plane and 3.89 along c, with a root mean square of 3.71. On their own k-mesh, these sums have 0.60 states per eV and atom at the Fermi level.", "The resistivity times λ is 13.5 × 10⁻¹⁶ Ω m² in the ab plane and 12.1 along c, with a harmonic mean of 13.0."]}, "run_times": {"this_property": ["r²SCAN single point with band energies, 3 runs (5 atoms, 600 k-points): from 9 s (bands at 112 k-points) to 11 s (bands at 320 k-points) on 4 vCPUs (AMD EPYC), summing to 31 s.", "BoltzTraP2, band interpolation and Boltzmann transport, 2 runs (5 atoms, 4 bands): 4 s (112 irreducible k-points) and 4 s (270 irreducible k-points) on 4 vCPUs (Intel Xeon).", "Together these used 2.6 vCPU-minutes."]}}